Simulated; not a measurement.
{"material": "amorphous Y₀.₉Ba₀.₁O₀.₈₈N₀.₃₈ on 4H-SiC", "family": "amorphous insulators on GaN and silicon carbide", "design": {"channel": "4H-SiC", "host": "Y", "guest": "Ba", "share": 0.1, "nitrogen": 0.3}, "what": "one cell of amorphous Y₀.₉Ba₀.₁O₀.₈₈N₀.₃₈", "formula": "Ba4Y38N16O37", "method": "Quenched from the melt with the learned potential PET-MAD, which also gave the vibrations, and relaxed with its cell in r²SCAN (our DFT code). The gap with vibrations is from one snapshot, so its difference from the gap at rest is noisy. A gap is at Γ. It passes over one filled level for every 20 anions, and up to as many empty ones that are spread over fewer than ten atoms. The optical permittivity is from r²SCAN in VASP.", "check_against_measurements": {"summary": "Barriers for holes were compared with 18 photoemission values from three groups, mostly of simple oxides on GaN. A change of insulator within one group's values was 0.63 eV off, against 1.03 eV for predicting no change, but among the metal oxides alone it was hardly better than predicting no change. Barriers for electrons failed the same check (1.6 eV off, no better than no change), and oxynitrides, the interface's own dipole and the other properties are unchecked.", "properties": {"barrier for holes": {"bar": "missed, with an error in a change of 0.63 eV, where 0.5 was allowed and predicting no change gives 1.03", "least_change_taken_as_resolved": "0.65 eV"}}, "failed": {"barrier for electrons": "an error in a change of 1.63 eV, against a bar of 0.50 and 1.60 for predicting no change"}}, "known_limit": "Against 12 measured cases on GaN and SiC, ten of this method's conduction edges were within about 0.8 eV, as often high as low. MgO's was about 3 eV too low, and that of an oxide of Al and Ti 1.5 eV too high. So a change in the barrier for electrons between insulators was no better than predicting none.", "caveats": ["By our own rule, a cell is partly crystallised if its cations' strongest Bragg peak is over half a perfect crystal's. Glassy ones have 0.15 to 0.4 of it, and some lie between.", "The hybrid's gaps of these glasses can miss those of real films by about 2 eV either way. Silica's is 9.9 eV against a measured 8.9 (Afanas'ev and Stesmans, 2000), and MgO's barriers on GaN are 2.3 eV for holes and 0.1 for electrons, against a measured 1.2 and 2.8 (Supardan and colleagues, 2019)."], "quench_ps": 13.8, "partly_crystallised": true, "density_g_cm3": 4.928, "optical_permittivity_zz": 4.582, "gap_ev": {"r2scan": 2.221, "hse06": 2.9, "dielectric_dependent_pbe0": 3.392, "dielectric_dependent_pbe0_with_vibrations": 3.296}, "cations": {"Ba": {"anions_around": 5.5, "median_bond_angstrom": 2.704}, "Y": {"anions_around": 5.474, "median_bond_angstrom": 2.305}}, "largest_force_left_ev_angstrom": 0.025, "structure_from_learned_potential": {"lattice_angstrom": [[11.969, 0.0, 0.0], [0.0, 11.969, 0.0], [0.0, 0.0, 11.969]], "sites_fractional": [["Y", 0.0483, 0.8786, 0.3824], ["Y", 0.9914, 0.6047, 0.4048], ["O", 0.8558, 0.849, 0.8228], ["N", 0.5756, 0.5196, 0.1739], ["Y", 0.1652, 0.9518, 0.602], ["O", 0.9621, 0.9834, 0.2537], ["N", 0.3186, 0.5998, 0.1655], ["O", 0.3453, 0.2454, 0.4587], ["O", 0.5064, 0.0423, 0.0825], ["Y", 0.1707, 0.692, 0.1111], ["O", 0.6586, 0.9278, 0.403], ["N", 0.2748, 0.2219, 0.9331], ["O", 0.6121, 0.6598, 0.4011], ["Y", 0.3916, 0.1931, 0.0829], ["Y", 0.1579, 0.3572, 0.5236], ["Y", 0.9079, 0.2873, 0.9021], ["O", 0.2835, 0.6527, 0.7146], ["Y", 0.9326, 0.5058, 0.0916], ["O", 0.7776, 0.2134, 0.0223], ["N", 0.3707, 0.7379, 0.4285], ["Y", 0.4223, 0.489, 0.0582], ["Y", 0.6798, 0.3832, 0.0781], ["Y", 0.2252, 0.4579, 0.2698], ["Y", 0.149, 0.2157, 0.7938], ["O", 0.3092, 0.3545, 0.1411], ["Y", 0.4121, 0.3114, 0.8356], ["O", 0.5568, 0.4995, 0.6485], ["N", 0.4815, 0.2475, 0.6727], ["N", 0.4376, 0.7918, 0.8735], ["O", 0.1116, 0.8825, 0.7715], ["Y", 0.6967, 0.4595, 0.8023], ["Ba", 0.7153, 0.7461, 0.9402], ["O", 0.6236, 0.0218, 0.822], ["Y", 0.3677, 0.1263, 0.5946], ["O", 0.1553, 0.6374, 0.9307], ["O", 0.3647, 0.4885, 0.8754], ["Y", 0.3183, 0.8756, 0.3244], ["Y", 0.8192, 0.0064, 0.4124], ["O", 0.9846, 0.3015, 0.5515], ["O", 0.8039, 0.4481, 0.9564], ["O", 0.8184, 0.6595, 0.1213], ["O", 0.8216, 0.5342, 0.44], ["Y", 0.8828, 0.8238, 0.1652], ["Y", 0.1916, 0.5037, 0.7994], ["N", 0.2512, 0.1017, 0.181], ["N", 0.174, 0.1331, 0.6271], ["Y", 0.6362, 0.1091, 0.9732], ["Y", 0.2204, 0.1593, 0.3534], ["Y", 0.5216, 0.896, 0.7446], ["O", 0.8131, 0.4338, 0.2033], ["O", 0.1049, 0.7463, 0.4906], ["Y", 0.6806, 0.5993, 0.5591], ["O", 0.0034, 0.3467, 0.0537], ["Ba", 0.8805, 0.3051, 0.367], ["Y", 0.978, 0.9523, 0.8868], ["N", 0.4278, 0.9498, 0.5963], ["Y", 0.1322, 0.9698, 0.1215], ["O", 0.5896, 0.7459, 0.6481], ["Y", 0.2449, 0.6399, 0.5324], ["Y", 0.5288, 0.8229, 0.4857], ["O", 0.0654, 0.5697, 0.2228], ["N", 0.5353, 0.2853, 0.9853], ["Y", 0.4254, 0.8744, 0.0461], ["O", 0.2972, 0.4815, 0.4435], ["Y", 0.2397, 0.7785, 0.8527], ["Y", 0.6173, 0.9735, 0.2269], ["Ba", 0.6731, 0.1609, 0.6684], ["Y", 0.4614, 0.653, 0.2787], ["Y", 0.9656, 0.1336, 0.6173], ["O", 0.1637, 0.8284, 0.2412], ["N", 0.4796, 0.8384, 0.2216], ["N", 0.0501, 0.3764, 0.8002], ["Y", 0.1466, 0.2475, 0.0868], ["Y", 0.7269, 0.5848, 0.2689], ["O", 0.9067, 0.7603, 0.3417], ["N", 0.0758, 0.5266, 0.5634], ["Y", 0.4258, 0.3855, 0.5619], ["N", 0.1179, 0.3116, 0.3303], ["N", 0.9805, 0.9629, 0.538], ["O", 0.813, 0.1459, 0.5155], ["O", 0.2064, 0.9843, 0.4217], ["Ba", 0.938, 0.7632, 0.6581], ["O", 0.0111, 0.8458, 0.0409], ["O", 0.2487, 0.8559, 0.0243], ["O", 0.8003, 0.3177, 0.7495], ["O", 0.9753, 0.1269, 0.8048], ["Y", 0.9382, 0.4366, 0.6607], ["O", 0.0294, 0.099, 0.0355], ["O", 0.7551, 0.1183, 0.278], ["Y", 0.8639, 0.0961, 0.1367], ["Y", 0.4651, 0.6219, 0.7793], ["O", 0.2817, 0.3804, 0.6786], ["N", 0.7534, 0.9498, 0.0956], ["O", 0.7997, 0.5686, 0.6994], ["O", 0.5874, 0.5656, 0.8979]]}, "structure_after_r2scan": {"lattice_angstrom": [[11.809, -0.351, 1.105], [-0.351, 11.513, 0.579], [1.105, 0.579, 11.906]], "sites_fractional": [["Y", 0.9782, 0.8927, 0.4407], ["Y", 0.9681, 0.6133, 0.3728], ["O", 0.8467, 0.8024, 0.8746], ["N", 0.572, 0.4883, 0.194], ["Y", 0.1513, 0.9611, 0.6158], ["O", 0.9305, 0.9908, 0.2817], ["N", 0.309, 0.5812, 0.1632], ["O", 0.3203, 0.2858, 0.4393], ["O", 0.5419, 0.0374, 0.008], ["Y", 0.1629, 0.6827, 0.1257], ["O", 0.6654, 0.8823, 0.3334], ["N", 0.2924, 0.2204, 0.911], ["O", 0.5805, 0.5933, 0.4418], ["Y", 0.4119, 0.1731, 0.0292], ["Y", 0.1671, 0.314, 0.5952], ["Y", 0.9357, 0.3106, 0.8842], ["O", 0.208, 0.6797, 0.7192], ["Y", 0.9393, 0.5139, 0.0845], ["O", 0.7967, 0.2189, 0.0183], ["N", 0.3716, 0.7558, 0.4164], ["Y", 0.438, 0.4719, 0.0562], ["Y", 0.6794, 0.3353, 0.1178], ["Y", 0.1987, 0.455, 0.3066], ["Y", 0.1564, 0.1154, 0.8438], ["O", 0.3442, 0.3044, 0.1368], ["Y", 0.4082, 0.3483, 0.7694], ["O", 0.5778, 0.4898, 0.7057], ["N", 0.4819, 0.2789, 0.6021], ["N", 0.4288, 0.8233, 0.8381], ["O", 0.1215, 0.9267, 0.8156], ["Y", 0.6924, 0.4587, 0.8431], ["Ba", 0.6956, 0.6984, 0.029], ["O", 0.6938, 0.0663, 0.7491], ["Y", 0.3871, 0.1339, 0.5449], ["O", 0.1143, 0.6361, 0.963], ["O", 0.3514, 0.4976, 0.8807], ["Y", 0.2669, 0.881, 0.3466], ["Y", 0.6843, 0.0467, 0.4112], ["O", 0.9882, 0.2638, 0.5691], ["O", 0.811, 0.4669, 0.9741], ["O", 0.83, 0.6422, 0.2041], ["O", 0.8106, 0.485, 0.4591], ["Y", 0.8438, 0.8319, 0.2274], ["Y", 0.1767, 0.5083, 0.8302], ["N", 0.2979, 0.0318, 0.1796], ["N", 0.2182, 0.142, 0.6618], ["Y", 0.6875, 0.1538, 0.9058], ["Y", 0.2727, 0.1811, 0.3012], ["Y", 0.5715, 0.9274, 0.7078], ["O", 0.816, 0.3898, 0.2115], ["O", 0.1306, 0.806, 0.5042], ["Y", 0.7076, 0.6123, 0.5693], ["O", 0.0528, 0.3894, 0.9924], ["Ba", 0.9275, 0.287, 0.3688], ["Y", 0.9322, 0.9324, 0.9388], ["N", 0.5257, 0.9877, 0.5398], ["Y", 0.1202, 0.9622, 0.1417], ["O", 0.597, 0.7522, 0.6384], ["Y", 0.2237, 0.6355, 0.5316], ["Y", 0.5287, 0.798, 0.4728], ["O", 0.0488, 0.5344, 0.223], ["N", 0.5734, 0.3061, 0.9602], ["Y", 0.4203, 0.879, 0.0211], ["O", 0.3196, 0.5237, 0.4067], ["Y", 0.2292, 0.7914, 0.8576], ["Y", 0.604, 0.9645, 0.1723], ["Ba", 0.6833, 0.2754, 0.6076], ["Y", 0.4414, 0.6415, 0.2661], ["Y", 0.8875, 0.1041, 0.6611], ["O", 0.1012, 0.8014, 0.2802], ["N", 0.5167, 0.8001, 0.1431], ["N", 0.0587, 0.4124, 0.7382], ["Y", 0.1634, 0.2761, 0.0739], ["Y", 0.7057, 0.5164, 0.3053], ["O", 0.8534, 0.7476, 0.4454], ["N", 0.0775, 0.5204, 0.4718], ["Y", 0.436, 0.4314, 0.4939], ["N", 0.125, 0.2696, 0.265], ["N", 0.9731, 0.9544, 0.608], ["O", 0.8013, 0.1198, 0.5019], ["O", 0.2618, 0.0308, 0.444], ["Ba", 0.9632, 0.7237, 0.7226], ["O", 0.9938, 0.8432, 0.0844], ["O", 0.2343, 0.8508, 0.03], ["O", 0.7972, 0.3103, 0.7742], ["O", 0.9572, 0.1218, 0.8347], ["Y", 0.9372, 0.436, 0.6211], ["O", 0.0521, 0.116, 0.0463], ["O", 0.6797, 0.1434, 0.245], ["Y", 0.8644, 0.1129, 0.1442], ["Y", 0.4808, 0.6397, 0.7923], ["O", 0.3073, 0.4508, 0.6504], ["N", 0.7854, 0.9563, 0.0909], ["O", 0.8166, 0.5659, 0.6924], ["O", 0.5723, 0.5854, 0.9218]]}, "run_times": ["r²SCAN and HSE06 on the channel's crystal in our DFT code (8 atoms): 8 s on 16 vCPUs (Intel Xeon).", "melt, quench and vibrations of the glass with PET-MAD, 6 runs (95 atoms): 1,843 to 1,919 s each on 4 vCPUs (AMD EPYC).", "r²SCAN relaxation of the glass in our DFT code, 6 runs (95 atoms): 314 to 1,326 s each on 16 vCPUs (Intel Xeon).", "levels of the glass in our DFT code, once with HSE06 and twice with dielectric-dependent PBE0, 6 runs (95 atoms): 331 to 660 s each on 16 vCPUs (Intel Xeon).", "melt and quench of the insulator on the channel with PET-MAD, 10 runs (269 atoms): 555 to 1,448 s each on 16 vCPUs (AMD EPYC, Intel Xeon).", "r²SCAN relaxation of the stack in our DFT code, 10 runs (365 atoms): 261 to 957 s each on 16 vCPUs (Intel Xeon)."]}